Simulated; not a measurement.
{"formula": "K3Bi2ScTe6", "space_group": "C2/m", "property": "orbital make-up of the electronic states", "method": {"name": "r²SCAN+rVV10, with Löwdin's projections of the states", "program": "our DFT code", "known_error": "In our tests on 61 crystals, our DFT code and VASP agreed within 0.05 eV on a centre and 1 point on a share nine times in ten, but another choice of orbitals often changes a share by 10 to 60% of itself, and typically moves a centre by 0.1 eV, or by 0.3 for an early metal's d and 0.7 for a metal's p."}, "notes": ["Our DFT code projects the states on free atoms' orbitals, made orthogonal by Löwdin's method, and our own script averages over energy, so counts and shares are approximate.", "A shell's centre is the mean energy of the middle 80% of its filled states, over all its element's atoms, and its marks are the means around their 10% and 90% points. Its count includes its share of the bonds, so a formally empty shell has one too.", "Energies are from the valence-band top, and states are counted down to −17 eV. A shell may have gaps between its marks, so its centre is a mean and needn't be a level. Weight in a distant band can pull a mark far out, and the centre too.", "The shares of the highest filled and the lowest empty state are means over any states that are degenerate with them. Those within 0.3 eV can differ, since a flatter band nearby can outweigh that state.", "The rest of the states lies in shells that aren't named, such as most elements' outer s, or in no orbital, as between the atoms. Most metals' empty p shells aren't projected on, so their neighbours' counts and shares take in part of that weight.", "The d shell of Sc is wide enough to take in part of the neighbours' states, so its weight in the filled states can be too high.", "These states are calculated without spin–orbit coupling, which would split Bi 6p and Te 5p.", "The remaining notes are on the crystal's structure and ground state.", "Without spin–orbit coupling, the gap in r²SCAN+rVV10 of a compound of Pb, Bi or Po can be far wider than the real one, as it is in PbTe and Bi₂Te₃.", "With spin–orbit coupling a gap in r²SCAN+rVV10 is usually too narrow, so it needn't be nearer the real one than the gap without."], "structure": {"cell": {"a": 7.733, "b": 13.391, "c": 8.5, "beta": 107.66}, "sites": [["K", "2a", 0, 0, 0], ["K", "4g", 0, 0.3263, 0], ["Bi", "4h", 0, 0.1656, 0.5], ["Sc", "2d", 0, 0.5, 0.5], ["Te", "4i", 0.2536, 0, 0.7108], ["Te", "8j", 0.2276, 0.3414, 0.7079]], "relaxed_in": "r²SCAN+rVV10", "starting_structure": "a calculated one from the Alexandria database"}, "values": {"filled_shells": {"K 3p": {"electrons_per_atom": 6.0, "centre_eV": -13.75, "lower_mark_eV": -13.8, "upper_mark_eV": -13.7}, "Bi 6s": {"electrons_per_atom": 2.0, "centre_eV": -10.26, "lower_mark_eV": -12.1, "upper_mark_eV": -4.0}, "Bi 6p": {"electrons_per_atom": 2.5, "centre_eV": null, "lower_mark_eV": null, "upper_mark_eV": -1.6}, "Sc 3d": {"electrons_per_atom": 1.6, "centre_eV": -1.55, "lower_mark_eV": null, "upper_mark_eV": -0.7}, "Te 5s": {"electrons_per_atom": 1.8, "centre_eV": -10.0, "lower_mark_eV": -11.3, "upper_mark_eV": -8.3}, "Te 5p": {"electrons_per_atom": 4.8, "centre_eV": -1.51, "lower_mark_eV": -3.3, "upper_mark_eV": -0.4}}, "shares_within_0.3_eV_of_the_valence_band_top_percent": {"Te 5p": 87, "Bi 6s": 7, "Sc 3d": 2, "Bi 6p": 1, "the rest": 2}, "shares_within_0.3_eV_of_the_conduction_band_bottom_percent": {"Sc 3d": 53, "Bi 6p": 29, "Te 5p": 9, "Te 5s": 2, "the rest": 7}, "shares_of_the_highest_filled_state_percent": {"Te 5p": 88, "Bi 6s": 10, "the rest": 2}, "shares_of_the_lowest_empty_state_percent": {"Bi 6p": 57, "Te 5p": 19, "Te 5s": 13, "the rest": 11}}, "ground_state": {"method": "r²SCAN+rVV10", "program": "our DFT code", "energy_above_hull_meV_per_atom": 3, "magnetic_order": "none"}, "notes_on_the_results": {"notes": ["Part of Bi 6p lies far down, among the s bands, which pull its lower mark down to −8.6 eV, and can pull its centre too, which comes out at −3.25 eV, so neither is given as a value.", "Part of Sc 3d lies far down, among the s bands, which pull its lower mark down to −6.1 eV, so that isn't given as a value.", "The highest energy at which K 3p holds most of the states is −13.67 eV, and the next band begins 1.30 eV above that."]}, "run_times": {"this_property": ["Our DFT code, r²SCAN+rVV10 single point with density of states (12 atoms, 48 k-points, 567-point k-mesh for the density of states): 91 s on 16 vCPUs (Intel Xeon)."]}}